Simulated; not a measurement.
{"formula": "KGaZrCl6", "space_group": "P4_2nm", "property": "band gap", "method": {"name": "HSE06, without phonons or spin–orbit coupling, but for the values that name the coupling", "program": "dft", "known_error": "In our tests on 31 oxides and halides of Zn, Cd, Ga, In, Ge, Sn or Sb, HSE06's gap was nearly always narrower than the measured one, by 0.55 eV on average."}, "notes": ["HSE06's band edges were sought on its k-mesh, at points where the ground state's bands lie at or near their edges, and where its own levels pointed to a narrower gap. So a place that symmetry doesn't fix is usually taken from those bands, and is only rough.", "Coordinates of k are in the reciprocal axes of the conventional cell."], "values": {"band_gap_eV": 3.65, "gap_type": "indirect, but nearly direct", "valence_top_at": "near k = (0.43, 0, 0)", "conduction_bottom_at": "near k = (0.5, 0.25, 0.5)", "least_direct_gap_eV": 3.67, "least_direct_gap_at": "near k = (0.5, 0.07, 0.5)", "band_gap_with_spin_orbit_eV": 3.62}, "structure": {"cell": {"a": 6.687, "c": 12.519}, "sites": [["K", "2a", 0, 0, 0], ["Ga", "2a", 0, 0, 0.3337], ["Zr", "2a", 0, 0, 0.6614], ["Cl", "4c", 0.1782, 0.1782, 0.514], ["Cl", "4c", 0.1869, 0.1869, 0.7994], ["Cl", "4c", 0.2397, 0.2397, 0.1633]], "relaxed_in": "r²SCAN+rVV10", "starting_structure": "a calculated one from the Alexandria database"}, "ground_state": {"method": "r²SCAN+rVV10", "program": "dft", "energy_above_hull_meV_per_atom": 79, "band_gap_eV": 2.98, "magnetic_order": "none"}, "notes_on_the_results": {"notes": ["The gap with spin–orbit coupling is HSE06's, less the 0.03 eV that the coupling takes from the gap in r²SCAN on this structure."]}, "run_times": {"this_property": ["HSE06 single point with band energies (18 atoms, 18 k-points, bands at 7 k-points): 44 s on 16 vCPUs (Intel Xeon).", "r²SCAN single point, 2 runs (18 atoms): 14 s (16 k-points) and 42 s (64 k-points) on 4 vCPUs (Intel Xeon).", "r²SCAN single point with band energies, 2 runs (18 atoms, 16 k-points): 10 s (bands at 31 k-points) and 15 s (bands at 23 k-points) on 16 vCPUs (Intel Xeon).", "r²SCAN single point with band energies (18 atoms, 16 k-points, bands at 14 k-points): 35 s on 4 vCPUs (Intel Xeon).", "r²SCAN+SOC single point with band energies (18 atoms, 16 k-points, with a search for the band edges over many further k-points): 2.4 min on 16 vCPUs (Intel Xeon).", "Together these used 62 vCPU-minutes.", "Of these, the runs added for a study of the band edges with spin–orbit coupling (methods run: r²SCAN, r²SCAN+SOC) used 50 vCPU-minutes.", "A calculation may also rest on runs that weren't added for it."]}}